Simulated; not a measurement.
{"property": "migration barrier of a dopant or an impurity", "host": "Mo", "host_structure": "bcc", "guest": "Mn", "defect": "Mn on a site of Mo, paired with a vacancy of Mo", "definition": "The highest point of the lowest path that was found on which the guest can travel without end in at least one direction, counted from the defect's lowest form (a form is a relaxed local minimum). As for diffusion in equilibrium, the path needn't pass through that form, though a guest that starts there has to get out of it first. Only paths on which the vacancy stays within 4.5 Å of the guest's site count, so the path has any way that the vacancy needs round the guest as well as their exchange. It leaves out the energy to form the vacancy.", "method": "Plane-wave PAW DFT in our DFT code, on the host's r²SCAN lattice, with the supercell fixed and all atoms free. Forms were relaxed from many starts and joined by climbing-image elastic bands, in r²SCAN at 420 eV, in 128 sites with 2×2×2 k-points. In all it took 11 relaxations and 11 bands in r²SCAN. r²SCAN's barrier is from single points on the deciding structures, at 520 eV with 4×4×4 k-points. The moments were free, from one start in which none was reversed. There is no zero-point, thermal, spin–orbit or added dispersion term.", "known_errors": "r²SCAN missed 10 measured activation energies of solutes in Cu and Al by 0.23 eV on average (at worst 0.56 too low). No other host was checked. The search can miss a lower form or path. A second one, with other random starts and twice the effort, moved 3 of 97 barriers by over 0.1 eV. VASP, on the same structures, came within 0.02 eV of 18 r²SCAN barriers of closed-shell defects in hosts with a gap, on average, and 0.11 at worst.", "migration_barrier_eV": {"r2SCAN": 1.48}, "r2SCAN_barrier_is_for_travel": "in all three dimensions", "highest_hop_in_which_the_guest_moves": {"top_over_the_lowest_form_eV": {"r2SCAN": 0.93}, "top_over_its_own_lower_end_in_r2SCAN_as_relaxed_eV": 0.86}, "diffusion_by_thermal_vacancies": {"about": "The activation energy is the formation energy, less the binding (positive if they attract), plus the migration barrier, all in r²SCAN.", "r2SCAN_vacancy_formation_eV": 3.07, "r2SCAN_binding_of_the_lowest_pair_eV": 0.08, "r2SCAN_activation_energy_eV": 4.47}, "directions": {"about": "These are r²SCAN's as relaxed, and those by extent count from form A. Directions and planes are in the conventional cell, and stand for their equivalents, which together may span more dimensions than one path does. All but the lowest had a lighter search, and so are upper bounds.", "r2SCAN_barriers_by_extent_of_travel_eV": {"in all three dimensions": 1.4}}, "path": {"about": "Structures and energies here are r²SCAN's as relaxed, before the final single points, and energies count from form A. A letter stands for all of a form's copies by symmetry, and a hop may be taken either way. Up to five of the lowest forms are listed, with those on the path. Other atoms than those named may lie well off their sites.", "forms": {"A": {"r2SCAN_energy_eV": 0.0, "is": "Mn on a site of Mo, with a site of Mo empty 2.7 Å from its own. Nearest to the guest are 7 Mo at 2.72 to 2.83 Å and 6 Mo at 3.05 to 3.17 Å."}, "B": {"r2SCAN_energy_eV": 0.1, "is": "Mn on a site of Mo, with a site of Mo empty 4.5 Å from its own. Nearest to the guest are 8 Mo at 2.75 Å and 6 Mo at 3.10 to 3.12 Å."}, "C": {"r2SCAN_energy_eV": 0.22, "is": "Mn on a site of Mo, with a site of Mo empty 3.1 Å from its own. Nearest to the guest are 8 Mo at 2.72 to 2.75 Å and 5 Mo at 3.11 to 3.15 Å."}}, "hops": [{"hop": 1, "between": ["A", "C"], "largest_moves": "Mo by 2.7 Å", "r2SCAN_energies_along_it_eV": [0.0, 0.31, 1.16, 1.4, 1.37, 1.19, 0.53, 0.22], "is_the_highest": true}, {"hop": 2, "between": ["A", "A"], "largest_moves": "Mn by 2.5 Å", "r2SCAN_energies_along_it_eV": [0.0, 0.23, 0.7, 0.86, 0.68, 0.23, 0.0]}], "a_sequence_of_hops_that_repeats": [1, 1, 2], "at_the_highest_saddle": "Nearest to the guest are 8 Mo at 2.65 to 2.79 Å and 5 Mo at 3.06 to 3.14 Å."}, "r2SCAN_as_relaxed_by_sites_in_the_supercell_eV": {"128": 1.4}, "structures": {"about": "The cells are the host's r²SCAN ones. The atoms are those within 4.5 Å of the guest, in Å from it, as r²SCAN relaxed them. The saddle needn't lie beside the lowest form.", "space_group": "Im-3m (229)", "conventional_cell_ang": [[3.151, 0.0, 0.0], [0.0, 3.151, 0.0], [0.0, 0.0, 3.151]], "supercell_ang": [[0.0, 12.605, 0.0], [12.605, 0.0, 0.0], [0.0, 0.0, -12.605]], "lowest_form": ["Mn 0.00 0.00 0.00", "Mo -1.63 1.54 -1.54", "Mo 1.54 1.54 1.63", "Mo 1.54 -1.63 -1.54", "Mo -1.63 1.52 1.63", "Mo -1.63 -1.63 -1.53", "Mo 1.53 -1.63 1.63", "Mo -1.63 -1.64 1.64", "Mo -0.04 -0.04 -3.05", "Mo 3.05 -0.04 0.04", "Mo -0.04 3.05 0.04", "Mo -0.06 -3.17 0.06", "Mo -3.17 -0.05 0.06", "Mo -0.06 -0.05 3.17", "Mo 3.08 -0.05 -3.08", "Mo -0.05 3.08 -3.08", "Mo 3.08 3.08 0.05", "Mo 3.09 -3.21 0.05", "Mo 3.09 -0.05 3.21", "Mo -0.05 -3.21 -3.09", "Mo -0.05 3.09 3.21", "Mo -3.21 -0.05 -3.09", "Mo -3.21 3.09 0.05"], "highest_saddle": ["Mn 0.00 0.00 0.00", "Mo 0.65 2.48 -0.65", "Mo 1.57 -1.51 -1.57", "Mo -1.60 -1.53 -1.57", "Mo 1.57 -1.53 1.60", "Mo -1.60 -1.53 1.60", "Mo -1.56 1.64 1.56", "Mo 1.58 1.61 1.64", "Mo -1.64 1.61 -1.58", "Mo 3.06 0.09 -0.01", "Mo 0.01 0.09 -3.06", "Mo -0.01 -3.08 0.01", "Mo -3.14 0.04 0.02", "Mo -0.02 0.04 3.14", "Mo -0.01 -3.09 -3.14", "Mo 3.14 -3.09 0.01", "Mo -0.01 -3.10 3.16", "Mo -3.16 -3.10 0.01", "Mo 3.13 0.06 -3.13", "Mo -3.16 0.06 3.16", "Mo -3.17 0.05 -3.14", "Mo 3.14 0.05 3.17", "Mo -3.12 3.20 0.01", "Mo -0.01 3.20 3.12"]}, "warnings_in_any_run_including_those_set_aside": {"cutoff_below_recommended": "The cutoff of 420 eV is below the recommended 500 eV."}, "run_times": ["a stretch of the search, which is many r²SCAN relaxations and elastic bands, in our DFT code, 5 runs (127 atoms): 1,893 to 11,732 s each on 32 vCPUs (AMD EPYC, Intel Xeon).", "r²SCAN single point, at the higher cutoff and on the finer mesh, in our DFT code, 12 runs (127 atoms): 306 to 3,493 s each on 32 vCPUs (AMD EPYC, Intel Xeon).", "r²SCAN relaxation and single point of a cell without the pair, in our DFT code, 2 runs (127 to 128 atoms): 394 to 460 s each on 16 vCPUs (AMD EPYC).", "r²SCAN relaxation and single point of a cell without the pair, in our DFT code, 4 runs (127 to 128 atoms): 544 to 1,316 s each on 32 vCPUs (AMD EPYC)."]}